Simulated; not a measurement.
{"formula": "CsCuCdO2", "space_group": "P2/c", "property": "electric field gradients and quadrupole couplings", "method": {"name": "r²SCAN", "program": "dft", "known_error": "In our tests on 74 crystals, 83 quadrupole couplings of various elements lay typically 10% from the measured ones, and within 25% four times in five, though small ones can be far off."}, "notes": ["The gradients are for atoms at rest. Vzz is the tensor's principal value of largest size. A coupling is the size of eQVzz/h, for the isotope's tabulated quadrupole moment Q (Stone, IAEA, INDC(NDS)-0833, 2021).", "The remaining notes are on the crystal's structure and ground state.", "r²SCAN binds monovalent Cu in oxides too weakly against divalent Cu and the metal, by about 0.1 eV for each Cu atom in our test against measurement. So it makes Cu₂O unstable against CuO and Cu, though the real one is stable.", "r²SCAN puts Cu's and Ag's filled d levels too high, so such a compound's gap is typically 0.8 to 1.5 eV too narrow, and can close."], "caution": "Some of these results are doubtful; see the notes after them.", "values": {"sites": {"Cs": {"Vzz_1e21_V_per_m2": -7.57, "asymmetry": 0.96, "isotope": "133Cs", "quadrupole_coupling_size_MHz": 0.628, "highest_NQR_line_MHz": 0.121}, "Cu": {"Vzz_1e21_V_per_m2": -9.98, "asymmetry": 0.22, "Vzz_axis": "towards a neighbouring O", "isotope": "63Cu", "quadrupole_coupling_size_MHz": 53.1, "highest_NQR_line_MHz": 26.8}, "Cd": {"Vzz_1e21_V_per_m2": -9.62, "asymmetry": 0.01}, "O": {"Vzz_1e21_V_per_m2": -2.0, "asymmetry": 0.86, "isotope": "17O", "quadrupole_coupling_size_MHz": 1.24, "highest_NQR_line_MHz": 0.335}}}, "structure": {"cell": {"a": 6.667, "b": 4.732, "c": 6.463, "beta": 104.16}, "sites": [["Cs", "2e", 0, 0.2701, 0.25], ["Cu", "2b", 0.5, 0.5, 0], ["Cd", "2f", 0.5, 0.9794, 0.25], ["O", "4g", 0.3125, 0.2141, 0.9618]], "relaxed_in": "r²SCAN", "starting_structure": "a calculated one from the Alexandria database"}, "ground_state": {"method": "r²SCAN", "program": "dft", "energy_above_hull_meV_per_atom": 46, "magnetic_order": "none"}, "notes_on_the_results": {"notes": ["By Löwdin's projections, Cu's d orbitals hold 9.59 electrons, and dxy + dx²−y² − (dxz + dyz)/2 − dz² is +0.34, with z along the axis of Vzz. These counts move charge from anions to cations, so they compare only between sites with like neighbours, and to about 0.03 electron. A positive imbalance makes Vzz more positive, but uneven p orbitals, which aren't counted, often outweigh it.", "Where the asymmetry is near 1, Vzz's sign and axis say little."]}, "run_times": {"this_property": ["r²SCAN single point with electric field gradients (10 atoms, 200 k-points): 31 s on 4 vCPUs (Intel Xeon).", "r²SCAN single point (10 atoms, 200 k-points): 41 s on 4 vCPUs (Intel Xeon).", "Together these used 4.8 vCPU-minutes."]}}